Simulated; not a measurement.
{"formula": "BaZrO3", "space_group": "I4/mcm", "property": "Seebeck coefficient against doping and temperature", "of": {"carriers": "electrons"}, "method": {"name": "Boltzmann equation at a constant relaxation time, on HSE06's bands with spin–orbit coupling, as our own script fitted them to its levels and r²SCAN's", "program": "The DFT code and BoltzTraP2 26.3.1"}, "notes": ["BoltzTraP2 interpolated the bands from 188 k-points that symmetry leaves distinct, and misses further points near the edges by about 1 meV.", "Each mass is that of one parabolic band with as many electrons and the same conductivity or Seebeck coefficient.", "The values without an axis are for grains of all orientations side by side.", "While one sign of carrier conducts, the coefficient depends on how the relaxation time changes with energy, and not on its length. The second set of values has scattering in proportion to the density of states, which in doped crystals missed measurements by more, nearly always falling short, and sometimes had the wrong sign.", "Doping only moves the Fermi level in the static crystal's bands, which is crude at 10²¹ per cm³. Phonon drag and polarons are left out, and whether the crystal can be so doped or so heated isn't calculated.", "The remaining notes are on the crystal's structure and ground state.", "The gap in r²SCAN is typically 20 to 30% too narrow, by our tests."], "caution": "Some of these results are doubtful; see the notes after them.", "values": {"net_doping_per_cm3": [1e+18, 1e+19, 1e+20, 1e+21], "seebeck_coefficient_microvolt_per_K": {"300 K": [-517, -323, -153, -47], "600 K": [-627, -430, -240, -91], "900 K": [-688, -490, -296, -128]}, "seebeck_coefficient_with_scattering_by_density_of_states_microvolt_per_K": {"300 K": [-440, -249, -99, -25], "600 K": [-554, -358, -177, -51], "900 K": [-618, -420, -230, -80]}, "seebeck_coefficient_by_axis_microvolt_per_K": {"a": {"300 K": [-519, -324, -154, -47], "600 K": [-628, -430, -241, -91], "900 K": [-689, -491, -297, -128]}, "c": {"300 K": [-514, -320, -152, -47], "600 K": [-625, -428, -239, -91], "900 K": [-687, -489, -295, -128]}}, "conductivity_over_relaxation_time_1e18_per_ohm_m_s": {"300 K": [0.048, 0.47, 4.7, 47], "600 K": [0.047, 0.47, 4.7, 46], "900 K": [0.047, 0.47, 4.7, 45]}, "conductivity_over_relaxation_time_by_axis_1e18_per_ohm_m_s": {"a": {"300 K": [0.047, 0.47, 4.6, 47], "600 K": [0.047, 0.47, 4.7, 46], "900 K": [0.046, 0.46, 4.6, 45]}, "c": {"300 K": [0.049, 0.49, 4.8, 47], "600 K": [0.048, 0.48, 4.8, 46], "900 K": [0.047, 0.47, 4.7, 46]}}, "fermi_level_above_the_conduction_band_bottom_eV": {"300 K": [-0.08, -0.02, 0.06, 0.26], "600 K": [-0.23, -0.11, 0.02, 0.25], "900 K": [-0.4, -0.22, -0.04, 0.23]}, "conductivity_mass_in_electron_masses": {"300 K": [0.59, 0.59, 0.6, 0.6], "600 K": [0.6, 0.6, 0.6, 0.61], "900 K": [0.6, 0.6, 0.6, 0.62]}, "seebeck_mass_in_electron_masses": {"300 K": [1.2, 1.2, 1.4, 1.6], "600 K": [1.4, 1.4, 1.5, 1.6], "900 K": [1.5, 1.5, 1.5, 1.6]}, "highest_power_factor_over_relaxation_time_1e10_W_per_m_K2_s": {"300 K": 12, "600 K": 39, "900 K": 75}, "doping_at_that_power_factor_per_cm3": {"300 K": 3e+20, "600 K": 7e+20, "900 K": 1e+21}, "seebeck_coefficient_at_that_power_factor_microvolt_per_K": {"300 K": -96, "600 K": -111, "900 K": -128}, "with_a_coefficient_of_at_least_100_microvolt_per_K": {"highest_power_factor_over_relaxation_time_1e10_W_per_m_K2_s": {"300 K": 12}, "doping_at_that_power_factor_per_cm3": {"300 K": 3e+20}, "seebeck_coefficient_at_that_power_factor_microvolt_per_K": {"300 K": -102}}, "gap_of_these_bands_eV": 4.67}, "structure": {"cell": {"a": 5.946, "c": 8.412}, "sites": [["Ba", "4b", 0, 0.5, 0.25], ["Zr", "4c", 0, 0, 0], ["O", "4a", 0, 0, 0.25], ["O", "8h", 0.2429, 0.7429, 0]], "relaxed_in": "r²SCAN", "starting_structure": "a calculated one from the Materials Project"}, "ground_state": {"method": "r²SCAN", "program": "dft", "energy_above_hull_meV_per_atom": 0, "magnetic_order": "none"}, "notes_on_the_results": {"notes": ["The bands are r²SCAN's, corrected by a fit to HSE06's own levels at 54 k-points. Near the edges the fit misses a point that is left out of it by about 2 meV, on average.", "The bands have a gap of 4.67 eV, against a gap of 3.71 eV in r²SCAN with spin–orbit coupling.", "Within 0.3 eV of their bottom, the conduction bands have minima at Γ (one valley, shared by 2 bands) and at Γ (one valley, 0.08 eV higher).", "The highest power factor is sought among the dopings of 10¹⁷ to 10²¹ per cm³ that give the coefficient the carriers' own sign, and leave the Fermi level within 0.5 eV of the gap. At 900 K it is still rising at one of those limits. At 300 K its coefficient is under 100 μV/K in size, so the carriers' own conduction of heat would leave a poor thermoelectric."], "on_the_method": {"known_error": "In our only tests with gaps over 1 eV in r²SCAN, on three oxides and TiCoSb, whose gaps reach 2.2 eV, it fell short of all 14 measured coefficients, typically by a third."}}, "run_times": {"this_property": ["r²SCAN+SOC single point with band energies, 3 runs (10 atoms, 75 k-points): from 10 s (bands at 30 k-points) to 19 s (bands at 120 k-points) on 16 vCPUs (AMD EPYC), summing to 39 s.", "r²SCAN+SOC single point with band energies, 2 runs (10 atoms, 75 k-points): 11 s (bands at 4 k-points) and 12 s (bands at 6 k-points) on 4 vCPUs (AMD EPYC).", "Gaussian-process model of a hybrid's correction to the bands, 3 runs: 2 s each on 4 vCPUs (AMD EPYC), summing to 6 s.", "HSE06+SOC single point with band energies, 2 runs (10 atoms, 3×3×3 k-mesh, light settings): 70 s (bands at 20 k-points) and 80 s (bands at 28 k-points) on 16 vCPUs (AMD EPYC).", "BoltzTraP2, band interpolation and Boltzmann transport (10 atoms, 12 bands, 188 irreducible k-points): 7 s on 4 vCPUs (AMD EPYC).", "BoltzTraP2, band interpolation and search for valleys (10 atoms, 12 bands, 188 irreducible k-points): 4 s on 4 vCPUs (AMD EPYC).", "Together these used 53 vCPU-minutes."]}}